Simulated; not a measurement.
{"formula": "Rb2CdThSe4", "space_group": "P2/m", "property": "refractive index and optical absorption", "method": {"name": "r²SCAN+rVV10 by independent particles, moved to HSE06's gap, without excitons, local fields, phonons or spin–orbit coupling", "program": "dft", "known_error": "In our tests on 54 crystals with direct gaps over 1.2 eV, it missed the refractive index measured below the gap by 3% on average, while Abbe numbers were about a quarter too high, and absorption near the edge was often only half the measured."}, "notes": ["The onsets share the error of HSE06's gap. In our tests on 150 semiconductors to which it gave 1 to 4 eV, HSE06 missed the measured gap by 0.3 eV on average, and was up to about 1 eV too narrow in ionic ones.", "Coordinates of k are in the reciprocal axes of the conventional cell.", "The remaining notes are on the crystal's structure and ground state.", "The gap in r²SCAN+rVV10 is typically 20 to 30% too narrow, by our tests."], "values": {"refractive_index_at_long_wavelengths": 2.36, "electronic_permittivity": 5.55, "refractive_index_at_589_nm": 2.54, "refractive_index_at_589_nm_by_polarisation": {"nearly perpendicular to the ab plane": 2.4, "at 5° from a": 2.6, "along b": 2.62}, "birefringence_at_long_wavelengths": 0.151, "birefringence_at_589_nm": 0.22, "abbe_number": null, "onset_of_direct_absorption_at_1_per_μm_eV": 2.76, "onset_above_band_gap_eV": 0.42, "onset_of_direct_absorption_at_10_per_μm_eV": 3.25, "direct_absorption_at_589_nm_per_μm": 0, "efficiency_of_an_ideal_solar_cell_0.5_μm_thick_by_direct_absorption_percent": 6.7}, "structure": {"cell": {"a": 7.281, "b": 4.284, "c": 8.358, "beta": 108.44}, "sites": [["Rb", "1a", 0, 0, 0], ["Rb", "1e", 0.5, 0.5, 0], ["Cd", "1f", 0, 0.5, 0.5], ["Th", "1g", 0.5, 0, 0.5], ["Se", "2m", 0.2275, 0, 0.6916], ["Se", "2n", 0.2721, 0.5, 0.2925]], "relaxed_in": "r²SCAN+rVV10", "starting_structure": "a calculated one from the Alexandria database"}, "ground_state": {"method": "r²SCAN+rVV10", "program": "dft", "energy_above_hull_meV_per_atom": 40, "magnetic_order": "none"}, "notes_on_the_results": {"notes": ["Every transition is moved up by 0.34 eV, which makes the least direct gap 2.58 eV, as in HSE06. The band gap in HSE06 is 2.34 eV, and without phonons nothing is absorbed between the two.", "The transition across r²SCAN+rVV10's least direct gap, at the zone-boundary point k = (0.5, 0, −0.5), is forbidden or nearly so: its Kane energy 2|p|²/m is under 0.01 eV. The first transition at that point whose mean Kane energy is 1 eV or more lies 0.88 eV higher.", "Some polarisation reaches 1 per μm at 2.71 eV, and at 2.99 eV all of them do, a spread of 0.28 eV. The first polarisation lies nearly perpendicular to the bc plane and the last at 4° from c, 87° apart.", "Up to 10 eV, the mean ε₂, smoothed by 0.1 eV, has peaks of 6.6 at 4.2 eV, 6.4 at 6.5 eV and 6.8 at 7.4 eV.", "The mean index rises by 0.1910 from 656 to 486 nm, for an Abbe number of 8.1, which doesn't count, since the crystal absorbs at or near those wavelengths.", "Sunlight (AM1.5G) offers 8.3 mA/cm² above the band gap of 2.34 eV, of which a film 500 nm thick on a mirror, with no reflection at its front, absorbs 3.6 by direct transitions. With only the radiative loss of a perfect absorber with that gap, a film's efficiency would be 6.7%."]}, "run_times": {"this_property": ["HSE06 single point with band energies (8 atoms, 48 k-points, bands at 7 k-points): 32 s on 16 vCPUs (Intel Xeon).", "r²SCAN+rVV10 single point with independent-particle optics (8 atoms, 72 k-points, 36-point k-mesh for the optics, 113 bands, k·p interpolation between the k-points): 4.2 min on 4 vCPUs (Intel Xeon).", "r²SCAN+rVV10 single point with independent-particle optics (8 atoms, 72 k-points, 1 k-point for the optics, 28 empty bands): 97 s on 4 vCPUs (Intel Xeon).", "Together these used 32 vCPU-minutes."]}}